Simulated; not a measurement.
{"formula": "Ag4Zn2Ga", "space_group": "Cmmm", "property": "orbital make-up of the electronic states", "method": {"name": "r²SCAN, with Löwdin's projections of the states", "program": "our DFT code", "known_error": "In our tests on 61 crystals, our DFT code and VASP agreed within 0.05 eV on a centre and 1 point on a share nine times in ten, but another choice of orbitals often changes a share by 10 to 60% of itself, and typically moves a centre by 0.1 eV, or by 0.3 for an early metal's d and 0.7 for a metal's p."}, "notes": ["Our DFT code projects the states on free atoms' orbitals, made orthogonal by Löwdin's method, and our own script averages over energy, so counts and shares are approximate.", "A shell's centre is the mean energy of the middle 80% of its filled states, over all its element's atoms, and its marks are the means around their 10% and 90% points. Its count includes its share of the bonds, so a formally empty shell has one too.", "In our tests against measurement (in arXiv:1505.05245 and arXiv:2007.11150), r²SCAN put the d states of Zn and Cd 1.6 to 3.2 eV too high.", "Energies are from the Fermi level, and states are counted down to −12 eV, or −17 for Zn 3d, Ga 4s and Ga 4p. A shell may have gaps between its marks, so its centre is a mean and needn't be a level. Weight in a distant band can pull a mark far out, and the centre too.", "Densities of states are of both spins, and are converged to about 5%, except beside narrow peaks and in dips. Those at the Fermi level are averaged over about 0.1 eV, so beside a steep edge they take in its tail."], "caution": "Some of these results are doubtful; see the notes after them.", "values": {"filled_shells": {"Ag 4d": {"electrons_per_atom": 9.8, "centre_eV": -4.99, "lower_mark_eV": -6.3, "upper_mark_eV": -3.9}, "Zn 3d": {"electrons_per_atom": 10.0, "centre_eV": -7.7, "lower_mark_eV": -7.9, "upper_mark_eV": -6.9}, "Ga 4s": {"electrons_per_atom": 1.5, "centre_eV": -6.78, "lower_mark_eV": -9.4, "upper_mark_eV": -1.7}, "Ga 4p": {"electrons_per_atom": 3.2, "centre_eV": -3.21, "lower_mark_eV": -7.2, "upper_mark_eV": -0.4}}, "states_at_the_fermi_level_per_eV_per_atom": 0.3, "mean_states_per_eV_per_atom_in_ranges_from_the_fermi_level": {"−1.5 to 0 eV": 0.33, "−0.3 to 0 eV": 0.34, "0 to 0.3 eV": 0.23, "0 to 1.5 eV": 0.2}, "shares_at_the_fermi_level_percent": {"Ga 4p": 32, "Ag 4d": 10, "Ga 4s": 3, "Zn 3d": 1, "the rest": 54}, "states_at_the_fermi_level_per_eV_per_atom_of_its_element": {"Ag 4d": 0.055, "Zn 3d": 0.008, "Ga 4s": 0.066, "Ga 4p": 0.67}}, "structure": {"cell": {"a": 7.102, "b": 8.072, "c": 4.161}, "sites": [["Ag", "4e", 0.25, 0.25, 0], ["Ag", "4h", 0.2995, 0, 0.5], ["Zn", "4j", 0, 0.2181, 0.5], ["Ga", "2a", 0, 0, 0]], "relaxed_in": "r²SCAN", "starting_structure": "a calculated one from the Alexandria database"}, "ground_state": {"method": "r²SCAN", "program": "our DFT code", "energy_above_hull_meV_per_atom": 69, "magnetic_order": "none"}, "notes_on_the_results": {"notes": ["Within 1.5 eV of the Fermi level the density of states, per eV and atom and averaged over about 0.1 eV, is highest (0.35) at −1.20 eV. Within 1.5 eV of the Fermi level it is lowest (0.18) at +1.20 eV.", "The rest of the states lies in shells that aren't named, such as most elements' outer s, or in no orbital, as between the atoms. At the Fermi level it is so large that the named shells are a poor description. Most metals' empty p shells aren't projected on, so their neighbours' counts and shares take in part of that weight."]}, "run_times": {"this_property": ["Our DFT code, r²SCAN single point with density of states (7 atoms, 441 k-points, 2,704-point k-mesh for the density of states): 20 s on 16 vCPUs (AMD EPYC)."]}}